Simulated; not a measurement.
{"formula": "BaNi3V2O8(OH)2", "space_group": "R-3m", "property": "magnetic ground state among collinear orders", "method": {"name": "r²SCAN+U (U = 2.4 eV on Ni and 1 eV on V)", "program": "dft", "known_error": "On oxides and halides with a U in our tests, it told rightly whether a magnet has a net moment or is an antiferromagnet in 158 of 184, missed measured ordered moments by 0.3 μB on average, and gave an order to 10 of 11 that really have none. Its competing phases and elements may have used one too. Put on one zero, their energies agreed within 0.13 meV per atom in nine of ten, but about one magnetic run in fifty ended in another state."}, "notes": ["The moments are spins alone, and a site's is that within a sphere whose radius is about 0.4 of its atom's shortest bond.", "A label such as O3 counts that element's sites, in the structure's order.", "In our tests on oxides of divalent Mn or Ni, the gap in r²SCAN with a U was mostly too narrow, by up to 1.8 eV."], "caution": "Some of these results are doubtful; see the notes after them.", "structure": {"cell": {"a": 5.868, "c": 20.981}, "sites": [["Ba", "3a", 0, 0, 0], ["Ni", "9d", 0.5, 0, 0.5], ["V", "6c", 0, 0, 0.4153], ["O", "6c", 0, 0, 0.2123], ["O", "6c", 0, 0, 0.336], ["O", "18h", 0.1632, 0.8368, 0.5593], ["H", "6c", 0, 0, 0.2592]], "relaxed_in": "r²SCAN+U (U = 2.4 eV on Ni and 1 eV on V)", "starting_structure": "a calculated one from the Materials Project"}, "values": {"magnetic_order": "antiferromagnetic", "kind_of_order_is_decided_in_this_method": true, "net_moment_μB_per_formula_unit": 0.0, "site_moments_μB": {"Ni": [1.67, -1.67], "O3": [0.05, -0.05, 0.0]}, "list_of_orders": [{"order": "the ground state's order (spins opposed in 2/3 of the Ni–Ni pairs at 2.93 Å, 1/3 at 5.08 Å and 1/3 at 7.20 Å)", "energy_meV_per_magnetic_atom": -1.1}, {"order": "spins opposed in 1/3 of the Ni–Ni pairs at 2.93 Å, 2/3 at 5.08 Å and 2/3 at 7.20 Å", "energy_meV_per_magnetic_atom": -0.4}, {"order": "parallel spins", "energy_meV_per_magnetic_atom": 0}, {"order": "spins opposed in none of the Ni–Ni pairs at 2.93 Å, none at 5.08 Å and all at 7.20 Å", "energy_meV_per_magnetic_atom": 0.0}]}, "ground_state": {"method": "r²SCAN+U", "program": "dft", "energy_above_hull_meV_per_atom": 0}, "notes_on_the_results": {"notes": ["By their coarse meshes of k-points, the list's energies can be several meV off.", "The crystal's relaxation began in space group C2/m with 18 atoms in the primitive cell, and ended within 0.03 Å of the higher symmetry of space group R-3m.", "Spins are opposed in 2/3 of the Ni–Ni pairs at 2.93 Å. The spins form (110) layers 1.5 Å apart, two up and two down.", "This is the lowest state found from six collinear starts. The list's distances and energies, per Ni, are from rougher runs with fewer k-points, on the structure relaxed from parallel spins. With the two compared states relaxed and with the full k-points, this state lies 1.1 meV per Ni below parallel spins. The list leaves out further states, from +0.1 up."]}}